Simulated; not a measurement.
{"formula": "Mn2(PO4)3", "space_group": "R-3", "property": "Bader charges", "method": {"name": "r²SCAN+U (U = 1.7 eV on Mn), with Bader's analysis of the density", "program": "our DFT code", "known_error": "In our tests on over 100 crystals, our DFT code's and VASP's mean charges of an element differed by 0.01 e in the median, and by about 0.3 e at most, in perchlorates, where our DFT code's match a calculation with all the electrons."}, "notes": ["A Bader charge is not an oxidation state: in a salt it's usually smaller, and in an alloy it also counts how the atoms share the space.", "Our own script averages the atoms' charges, and gives any maximum of the density on a bond between two like atoms of a non-metal or metalloid to those atoms.", "Electrons between the atoms, as in an electride, count as an atom's unless the density has a maximum there.", "The remaining notes are on the crystal's structure and ground state.", "r²SCAN+U can choose the wrong magnetic order, or give one to a crystal that really has none."], "caution": "The crystal's structure or ground state is in some doubt; see the notes after the results.", "structure": {"cell": {"a": 8.086, "c": 21.431}, "sites": [["Mn", "6c", 0, 0, 0.14], ["Mn", "6c", 0, 0, 0.3531], ["P", "18f", 0.0005, 0.2853, 0.7494], ["O", "18f", 0.0033, 0.8104, 0.1889], ["O", "18f", 0.0331, 0.1989, 0.0875], ["O", "18f", 0.0833, 0.2168, 0.6972], ["O", "18f", 0.092, 0.2218, 0.403]], "relaxed_in": "r²SCAN+U (U = 1.7 eV on Mn)", "starting_structure": "a calculated one from the Materials Project"}, "values": {"mean_charges_e": {"Mn": 2.17, "P": 3.9, "O": -1.34}, "mean_basin_volumes_Å3": {"Mn": 6.5, "P": 2.8, "O": 14.7}}, "ground_state": {"method": "r²SCAN+U", "program": "our DFT code", "energy_above_hull_meV_per_atom": 82, "magnetic_order": "ferrimagnetic", "kind_of_order_is_decided_in_this_method": false}, "notes_on_the_results": {"notes": ["The basins leave out 2% of the cell, where the density is under 0.001 electrons per bohr³.", "The remaining notes are on the crystal's structure and ground state.", "The magnetic order is undecided, since the lowest states are too close to rank with confidence.", "The ground state's Fermi level lies about 0.1 eV below a gap of about 1.9 eV, with 2 holes between them for every 34 atoms.", "The crystal comes out as a metal with its U, which suits insulators: a U favours moments, and an order of charges or orbitals that would open a gap can be missed."]}, "run_times": {"this_property": ["Our DFT code, r²SCAN+U single point with Bader charges (34 atoms, 6×6×6 k-mesh, spin-polarised): 6.0 min on 16 vCPUs (AMD EPYC)."]}}